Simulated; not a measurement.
{"formula": "ZnSnSbAs", "space_group": "Cc", "property": "point defect", "of": {"defect": "Nb on Sn's site"}, "method": {"name": "HSE06 supercell at one k-point, with the atoms held where r²SCAN+rVV10 left them after a search in PBEsol, and corrected for its size", "program": "VASP 6.6.1, with our DFT code for the band gap and the permittivities, our DFT code for the step to the valence-band top, and pydefect 0.10.1 for the correction", "known_error": "Twenty donors' levels were 0.13 eV from measured ones on average, but the eight deeper than 0.1 eV were 0.3 off and the worst 1.2. Any check of this hybrid's levels against measurement, here or in the notes, used r²SCAN's step from the supercell's highest filled level to the valence-band top. None was repeated with the hybrid's own step, which is used here. That step is calculated in our DFT code, and is taken to be the same in VASP."}, "notes": ["Where Nb has a partly filled d or f shell, its levels are less sure, since its structures and spins come from semilocal functionals, and a hybrid too can misplace such a shell.", "Each charge's spin was chosen at a k-point that splits degenerate levels, and in PBEsol unless another came close there, so a higher one may be the true one. Only the nearest neighbours are listed, so longer bonds may be left out.", "The remaining notes are on the crystal's structure and ground state.", "The ground state's two gaps alone don't show whether spin–orbit coupling has inverted the bands.", "With spin–orbit coupling a gap in r²SCAN+rVV10 is usually too narrow, unless the bands are inverted, so it needn't be nearer the real one than the gap without."], "caution": "Some of these results are doubtful; see the notes after them.", "structure": {"cell": {"a": 8.575, "b": 8.574, "c": 7.418, "beta": 125.18}, "sites": [["Zn", "4a", 0, 0.1393, 0], ["Sn", "4a", 0.025, 0.3851, 0.5], ["Sb", "4a", 0.1249, 0.1114, 0.7507], ["As", "4a", 0.1498, 0.3632, 0.2494]], "relaxed_in": "r²SCAN+rVV10", "starting_structure": "a calculated one from the Open Quantum Materials Database"}, "values": {"host_band_gap_eV": 0.51, "stable_charges": [0, -1], "transition_levels": [{"charges": "0/-1", "above_valence_band_eV": 0.35, "below_conduction_band_eV": 0.17}]}, "ground_state": {"method": "r²SCAN+rVV10", "program": "our DFT code", "energy_above_hull_meV_per_atom": 12, "magnetic_order": "none"}, "notes_on_the_results": {"notes": ["Charges from +1 to −3 were calculated, in a supercell of 48 atoms whose images lie 11.3 Å apart. There, at one mean-value k-point, away from Γ, VASP relaxed 16 defect structures with PBEsol, and then, with r²SCAN+rVV10, the best at each charge that the defect held. A relaxation stops, often at its first step in the second functional, once it is predicted to gain under 4 meV more in the first or 8 meV in the second, and that gain is counted. One that runs out of steps may have up to 50 meV left. The size correction (after Kumagai and Oba) uses a static permittivity of 14.4 to 17.0 by axis, from our DFT code's perturbation theory with r²SCAN. That functional gives this crystal a direct gap of only 0.19 eV, so the permittivity is a rough one, from a coarse k-mesh that avoids the points of high symmetry.", "VASP then ran HSE06 on four of the defect's structures and on the perfect cell, with the atoms held. Those are the states that were stable in r²SCAN or might become so, with any other spin that lay lowest in PBEsol but that neither of the two could hold, and the hybrid hasn't tested any other charge. The valence-band top is the perfect cell's highest level, moved by HSE06's own step from its k-point to the true top, and the gap of 0.5 eV is HSE06's by our DFT code. These values leave out spin–orbit coupling, which narrows the ground state's gap by 0.11 eV. The step from the perfect cell's highest filled level to the valence-band top is 0.65 eV, by two HSE06 runs in our DFT code on r²SCAN+rVV10's structures: the perfect supercell at its one k-point, and the crystal's own cell on a k-mesh. Having only one k-point shifts that level, usually downwards through the exact exchange, and counting the step from it cancels that error.", "As the Fermi level rises through the gap, the defect's charge goes from 0 to −1. (0/−1) lies 0.35 eV above the valence-band top and 0.17 eV below the conduction-band bottom. No positive state was found to be stable in the gap (though the crossing (+1/0) lies only 0.19 eV inside the valence band).", "Counting from the valence-band top, the study from r²SCAN+rVV10's energies, in the same gap, has (0/−1) at 0.33 eV.", "At a charge of 0, with one unpaired electron and 79% of the atoms' spin on one Nb, it has 2 As at 2.52 Å and 2 Sb at 2.71 Å, where Sn had 2 As at 2.63 Å and 2 Sb at 2.81 Å. At a charge of −1, with two unpaired electrons and 84% of the atoms' spin on one Nb, it has 2 As at 2.56 Å and 2 Sb at 2.77 Å, where Sn had 2 As at 2.63 Å and 2 Sb at 2.81 Å.", "The remaining notes are on the crystal's structure and ground state.", "In r²SCAN+rVV10, a gap as narrow as this crystal's is often half the real one, or less."]}, "run_times": {"this_property": ["Our DFT code, r²SCAN single point, 2 runs (8 atoms): 11 s (45 k-points) and 29 s (180 k-points) on 4 vCPUs (AMD EPYC).", "Our DFT code, r²SCAN single point with band energies (8 atoms, 5×5×5 k-mesh, bands at 194 k-points): 17 s on 16 vCPUs (AMD EPYC).", "Our DFT code, r²SCAN single point with band energies, 2 runs (8 atoms, 5×5×5 k-mesh): 19 s (bands at 5 k-points) and 26 s (bands at 20 k-points) on 4 vCPUs (AMD EPYC).", "Our DFT code, HSE06 single point with band energies, 2 runs (8 atoms, 75 k-points): 2.2 min (bands at 3 k-points) and 3.0 min (bands at 5 k-points) on 16 vCPUs (AMD EPYC).", "Our DFT code, r²SCAN single point with band energies (8 atoms, 75 k-points, bands at 4 k-points): 13 s on 4 vCPUs (AMD EPYC).", "Our DFT code, r²SCAN DFPT permittivity and Born charges with their ground state (8 atoms, 36 k-points): 1.9 min on 16 vCPUs (AMD EPYC).", "Our DFT code, r²SCAN DFPT Γ-point phonons with their ground state (8 atoms, 36 k-points): 28 s on 16 vCPUs (AMD EPYC).", "pydefect, finite-size charge corrections, 27 runs: 2 s each on 4 vCPUs (AMD EPYC), summing to 54 s.", "Our DFT code, HSE06 single point of the perfect supercell for the step to the valence-band top (48 atoms, 1 k-point): 22 s on 16 vCPUs (Intel Xeon).", "Our DFT code, HSE06 single point with band edges for the step to the valence-band top (8 atoms, 100 k-points): 20 s on 16 vCPUs (Intel Xeon).", "Its runs, timed or not, include those on the perfect crystal, and the semilocal search for the defect's structures."]}}